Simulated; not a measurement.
{"formula": "Sr3Mg2In3", "space_group": "Immm", "property": "electric field gradients and quadrupole couplings", "method": {"name": "r²SCAN", "program": "dft", "known_error": "In our tests on 74 crystals, 83 quadrupole couplings of various elements lay typically 10% from the measured ones, and within 25% four times in five, though small ones can be far off."}, "notes": ["The gradients are for atoms at rest. Vzz is the tensor's principal value of largest size. A coupling is the size of eQVzz/h, for the isotope's tabulated quadrupole moment Q (Stone, IAEA, INDC(NDS)-0833, 2021). A site's number counts its element's sites in the structure's order.", "Spin–orbit coupling is left out, which can move the gradients at and beside In. In our tests it moved some heavy elements' by next to nothing, and Bi's in Bi₂Se₃ by over half."], "caution": "Some of these results are doubtful; see the notes after them.", "structure": {"cell": {"a": 4.856, "b": 5.217, "c": 18.982}, "sites": [["Sr", "2a", 0, 0, 0], ["Sr", "4j", 0.5, 0, 0.3688], ["Mg", "4i", 0, 0, 0.245], ["In", "2c", 0.5, 0.5, 0], ["In", "4j", 0.5, 0, 0.1513]], "relaxed_in": "r²SCAN", "starting_structure": "a calculated one from the Alexandria database"}, "values": {"sites": {"Sr1": {"Vzz_1e21_V_per_m2": 3.61, "asymmetry": 0.64, "isotope": "87Sr", "quadrupole_coupling_size_MHz": 26.6, "highest_NQR_line_MHz": 4.29}, "Sr2": {"Vzz_1e21_V_per_m2": -3.49, "asymmetry": 0.45, "isotope": "87Sr", "quadrupole_coupling_size_MHz": 25.8, "highest_NQR_line_MHz": 4.22}, "Mg": {"Vzz_1e21_V_per_m2": 0.42, "asymmetry": 0.99, "isotope": "25Mg", "quadrupole_coupling_size_MHz": 2.04, "highest_NQR_line_MHz": 0.54}, "In1": {"Vzz_1e21_V_per_m2": -23.7, "asymmetry": 0.22, "Vzz_axis": "along a", "isotope": "115In", "quadrupole_coupling_size_MHz": 442, "highest_NQR_line_MHz": 73.4}, "In2": {"Vzz_1e21_V_per_m2": -7.72, "asymmetry": 0.61, "Vzz_axis": "along a", "isotope": "115In", "quadrupole_coupling_size_MHz": 144, "highest_NQR_line_MHz": 23.3}}}, "ground_state": {"method": "r²SCAN", "program": "dft", "energy_above_hull_meV_per_atom": 103, "magnetic_order": "none"}, "notes_on_the_results": {"notes": ["By Löwdin's projections, In1's p orbital along the axis of Vzz holds 0.93 electrons, and the two across it 0.56 each on average; In2's p orbital along the axis of Vzz holds 1.02 electrons, and the two across it 0.91 each on average. These counts move charge from anions to cations, so they compare only between sites with like neighbours, and to about 0.03 electron. In our tests such counts followed large changes of a gradient, but not always those of about 10%.", "At Sr1, Sr2 and Mg, a coarser mesh of k-points may change the gradient by up to a quarter, or by 0.04 × 10²¹ V/m² where it is small.", "Where the asymmetry is near 1, Vzz's sign and axis say little.", "The remaining notes are on the crystal's structure and ground state.", "Another structure of this formula, one from Alexandria in space group Cmcm, lies 72 meV per atom below the crystal."]}, "run_times": {"this_property": ["r²SCAN single point with electric field gradients, 2 runs (8 atoms): 13 s (784 k-points) and 29 s (1,728 k-points) on 16 vCPUs (Intel Xeon).", "r²SCAN single point (8 atoms, 392 k-points): 40 s on 4 vCPUs (Intel Xeon).", "Together these used 14 vCPU-minutes."]}}